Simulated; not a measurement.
{"formula": "AgPb4O4Cl", "space_group": "P4/n", "property": "spin–orbit splittings at the band edges", "method": {"name": "r²SCAN with spin–orbit coupling", "program": "dft", "known_error": "In our tests on 11 semiconductors with no atom heavier than tellurium, r²SCAN's split-off energies were typically 5% under the measured ones (in Carrier and Wei, arXiv:cond-mat/0403409), while its gaps are usually too narrow, and its spin splittings have had only one test against measurement (Sakano et al., arXiv:1205.3005)."}, "notes": ["The bands, and so the gap, were made self-consistent with spin–orbit coupling, with no atom moved.", "The crystal has an inversion, which with time reversal keeps every level twofold, so no band's spins are split.", "Coordinates of k are in the reciprocal axes of the conventional cell.", "The remaining notes are on the crystal's structure and ground state.", "r²SCAN+rVV10 puts Cu's and Ag's filled d levels too high, so such a compound's gap is typically 0.8 to 1.5 eV too narrow, and can close.", "With spin–orbit coupling a gap in r²SCAN+rVV10 is usually too narrow, so it needn't be nearer the real one than the gap without."], "structure": {"origin_choice": 2, "cell": {"a": 8.156, "c": 6.251}, "sites": [["Ag", "2c", 0.25, 0.25, 0.0873], ["Pb", "8g", 0.063, 0.603, 0.2357], ["O", "8g", 0.0069, 0.8412, 0.081], ["Cl", "2c", 0.25, 0.25, 0.4943]], "relaxed_in": "r²SCAN+rVV10", "starting_structure": "a measured one from the Crystallography Open Database"}, "values": {"r²SCAN_gap_without_the_coupling_eV": 2.54, "r²SCAN_gap_with_the_coupling_eV": 2.43, "valence_top_at": "Γ", "conduction_bottom_at": "near k = (0.15, 0.44, 0.5)", "valence_spin_splitting_meV": 0, "valence_spin_splitting_coefficient_α_eV_Å": 0, "conduction_spin_splitting_meV": 0, "conduction_spin_splitting_coefficient_α_eV_Å": 0}, "ground_state": {"method": "r²SCAN+rVV10", "program": "dft", "energy_above_hull_meV_per_atom": 11, "magnetic_order": "none"}, "notes_on_the_results": {"notes": ["Without the coupling, neither edge is a threefold level that lies clear of the other bands, so no split-off energy is given."]}, "run_times": {"this_property": ["r²SCAN single point, 2 runs (20 atoms): 12 s (24 k-points) and 24 s (96 k-points) on 4 vCPUs (AMD EPYC).", "r²SCAN single point with band energies, 2 runs (20 atoms, 24 k-points): 6 s (bands at 23 k-points) and 9 s (bands at 27 k-points) on 16 vCPUs (AMD EPYC).", "r²SCAN single point with band energies, 2 runs (20 atoms, 24 k-points): 13 s (bands at 6 k-points) and 19 s (bands at 16 k-points) on 4 vCPUs (AMD EPYC).", "r²SCAN+SOC single point with band energies (20 atoms, 24 k-points, with a search for the band edges over many further k-points): 22 s on 16 vCPUs (AMD EPYC).", "Together these used 14 vCPU-minutes."]}}